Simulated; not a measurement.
{"material": "amorphous SiO₂/largely crystalline HfO₂ with an oxide layer of 50% Lu and 50% Pa", "family": "dipole layers between amorphous silica and largely crystalline hafnia", "design": {"dopant": "Lu", "codopant": "Pa", "share": 50}, "added_cations_1e14_per_cm2": {"Lu": 3.63, "Pa": 3.63}, "method": "Learned potentials made this structure. NEP89 quenched the two films, and PET-MAD relaxed them, and then, with every mass set to 25 u, melted the middle of the stack at 5000 K, held it at 3200 K for 4.5 ps, cooled it to 1400 K in 9 ps and then to 100 K, and relaxed it. r²SCAN at 500 eV (PAW, Γ point, dipole correction) then relaxed it for up to 12 steps, towards 0.12 eV/Å. Atoms tagged 0 stayed where the potentials put them, and those tagged 2 moved as one body. The undoped stacks' and crystalline oxides' values were calculated beforehand in the DFT code, with the same PAW files. A threshold shift is the vacuum step of a blank, which is the same stack with a layer of HfO₂, less this stack's.", "check_against_measurements": "This method missed its check: for six elements, differences between mean shifts were 0.32 V off, where 0.25 was allowed and predicting no change gives 0.44. That supports a large change's direction, and not its size. The other quantities are unchecked. No measured shift was compared for Lu. No measured shift was compared for Pa.", "limits": "There is no silicon channel, gate metal or fixed charge, and the layer was put at the interface by hand. The potentials have no explicit long-range electrostatics. PET-MAD's energies favour large dipoles more than r²SCAN's do, so it probably exaggerates differences between layers. The slab's free faces can set its gap. The melt's height is fixed by an assumed volume for each oxide, which the added thickness mostly repeats.", "note": "This is one small glass. Its step scatters from glass to glass by 0.6 to 1.2 V, depending on the layer, so only the mean of many is a prediction. A state's shares are as the DFT code divides it among the atoms, and another division would give other shares.", "zero_of_the_shifts": "The blank only adds HfO₂ to HfO₂, which should shift nothing, yet its vacuum step lies 0.26 ± 0.05 V from that of the stack with no layer, for an unknown cause. So the zero of these shifts is unsure by about that much, and those from the blank were mostly more negative than the measured ones.", "threshold_shift_of_all_cells_V": {"mean": 0.011, "standard_error": 0.061, "cells": 128, "mean_from_the_stack_with_no_layer": 0.276}, "r2SCAN": {"vacuum_step_hafnia_less_silica_eV": -1.624, "slab_gap_eV": 2.993, "highest_filled_state_shares": {"Si": 0.01, "O": 0.87, "Hf": 0.02, "Pa": 0.03, "Lu": 0.07}, "lowest_empty_state_shares": {"Si": 0.0, "O": 0.15, "Hf": 0.03, "Pa": 0.81, "Lu": 0.0}, "threshold_shift_V": 0.206, "largest_force_left_eV_per_angstrom": 0.427, "dopants": {"Lu": {"effective_coordination_number": 5.74, "oxygen_bond_angstrom": 2.217, "share_of_its_oxygens_on_Si": 0.3, "share_of_its_oxygens_on_Hf": 0.78}, "Pa": {"effective_coordination_number": 6.53, "oxygen_bond_angstrom": 2.225, "share_of_its_oxygens_on_Si": 0.09, "share_of_its_oxygens_on_Hf": 0.91}}, "Si_O_Si_bridges": 43, "oxygens_on_one_Si": 10, "O_O_bonds": 0}, "structure_from_the_learned_potentials": {"cell_angstrom": [10.5, 10.5, 29.0], "elements": "Si O O Si Si Si Si O O Si Si O Si O O O O O O Si O O Si O O O O Si O Si O Si O O O O O O Si O O O Si O Si O Si Si O Si O Si Si O O Si O O O O O O O Si O Si O O O O O O O O O Hf Hf Hf O O O Hf O Hf O Hf O Hf Hf Hf O O O Hf O O Hf Hf O O Hf Hf O O O Hf O O Hf O O Hf O O O O O Hf Hf O O Hf O O Hf O O Hf Hf O O O O O O O O O O O Hf O O O O O O O O O O Pa O Pa O O O O O O Lu O Lu Pa Pa O Lu Lu", "tags": "000110000011010101110110011001011111011101001111100011011110010010101010121212222212222122112112112121211122111211212122112212222111211211211122111111111111111111111111", "positions_angstrom": [[0.76, 0.581, 5.803], [4.452, 4.374, 7.969], [8.65, 3.185, 6.692], [7.29, 4.979, 12.214], [0.69, 4.586, 12.708], [4.683, 7.5, 6.503], [5.706, 1.906, 5.896], [0.191, 9.733, 6.51], [2.17, 0.05, 5.151], [8.631, 1.666, 6.103], [5.942, 6.825, 10.309], [4.339, 6.943, 10.169], [9.533, 9.768, 7.653], [6.387, 6.944, 15.758], [4.379, 6.017, 5.89], [0.553, 4.144, 11.147], [1.183, 1.844, 6.729], [8.36, 0.176, 13.785], [8.661, 5.028, 11.344], [6.869, 10.121, 13.405], [5.341, 3.475, 5.631], [5.764, 10.211, 9.259], [9.564, 3.949, 10.456], [3.704, 10.429, 7.406], [3.813, 7.754, 7.859], [1.97, 8.26, 9.661], [3.615, 4.038, 10.599], [9.352, 4.511, 7.296], [2.787, 3.875, 5.992], [3.46, 3.427, 12.089], [4.206, 8.718, 5.512], [6.106, 7.041, 14.135], [10.276, 9.723, 9.121], [7.224, 6.006, 13.482], [0.652, 6.172, 12.781], [4.206, 9.981, 11.348], [7.197, 1.58, 5.353], [6.313, 8.253, 10.949], [3.189, 4.366, 9.066], [6.134, 5.509, 11.214], [8.646, 0.603, 7.346], [9.097, 2.469, 10.82], [1.56, 3.396, 6.94], [2.054, 3.38, 8.485], [3.096, 7.233, 9.188], [7.151, 3.445, 12.783], [0.403, 7.779, 12.988], [3.146, 0.652, 10.922], [0.111, 8.52, 11.531], [7.62, 7.162, 7.651], [9.89, 1.242, 5.11], [4.726, 0.668, 8.436], [5.75, 9.752, 10.826], [9.589, 7.807, 13.957], [8.622, 8.436, 7.648], [0.833, 9.251, 10.272], [6.963, 6.694, 9.056], [3.768, 1.324, 9.563], [5.776, 0.626, 14.115], [9.582, 4.357, 8.892], [0.354, 4.46, 6.661], [7.56, 9.113, 15.997], [4.675, 0.869, 5.176], [4.265, 4.461, 6.345], [1.651, 0.074, 10.773], [3.661, 10.243, 5.781], [2.419, 5.792, 8.984], [8.454, 5.859, 7.067], [10.224, 3.686, 13.684], [5.608, 1.663, 7.513], [6.754, 0.061, 11.806], [6.298, 7.531, 6.764], [10.146, 5.249, 20.281], [6.636, 1.768, 23.888], [5.026, 8.754, 20.22], [5.198, 1.767, 22.362], [4.625, 0.539, 16.069], [10.453, 5.262, 22.358], [6.31, 0.016, 22.075], [9.081, 5.261, 23.826], [3.784, 7.022, 21.882], [10.448, 1.766, 22.359], [7.832, 1.883, 20.08], [5.195, 8.768, 22.368], [3.782, 0.02, 21.879], [7.783, 0.015, 23.46], [9.042, 3.507, 21.874], [8.903, 6.751, 19.668], [7.786, 7.015, 23.46], [7.786, 3.512, 23.458], [5.018, 6.934, 18.064], [10.056, 9.004, 16.524], [3.824, 8.772, 23.84], [3.482, 4.195, 14.992], [7.678, 5.155, 19.458], [9.036, 7.017, 21.875], [9.216, 0.311, 19.767], [6.643, 1.762, 18.448], [1.384, 8.767, 23.887], [2.871, 5.853, 15.973], [2.533, 7.017, 23.464], [3.967, 3.454, 19.73], [6.319, 3.515, 22.066], [0.376, 0.215, 18.519], [4.011, 2.2, 15.153], [1.431, 5.344, 17.354], [1.069, 3.514, 22.067], [6.642, 5.263, 23.887], [9.026, 3.584, 19.617], [4.675, 9.079, 15.787], [3.011, 0.695, 17.352], [2.535, 3.515, 23.461], [10.339, 1.97, 20.181], [7.688, 7.466, 18.134], [1.062, 7.017, 22.074], [9.862, 8.74, 20.059], [1.06, 0.018, 22.073], [3.864, 7.06, 19.698], [2.531, 0.018, 23.464], [9.076, 8.767, 23.83], [2.175, 6.58, 18.786], [9.513, 3.76, 15.948], [3.826, 1.767, 23.836], [3.791, 3.513, 21.878], [6.095, 2.745, 14.54], [6.311, 7.018, 22.076], [1.389, 5.264, 23.887], [10.447, 8.768, 22.36], [5.202, 5.264, 22.363], [8.09, 3.048, 17.784], [8.152, 5.206, 16.253], [2.485, 8.855, 19.827], [9.032, 0.018, 21.873], [4.682, 5.288, 20.264], [8.066, 0.178, 18.176], [6.636, 8.766, 23.89], [8.146, 2.571, 14.952], [2.511, 3.984, 18.539], [1.384, 1.77, 23.888], [5.37, 3.404, 18.321], [6.124, 8.476, 17.227], [10.19, 6.708, 18.037], [3.83, 5.266, 23.832], [9.076, 1.762, 23.833], [0.078, 5.569, 15.762], [2.255, 8.488, 16.823], [10.352, 1.766, 16.267], [5.425, 4.282, 15.649], [5.139, 1.676, 20.174], [1.899, 3.509, 16.139], [2.285, 4.164, 13.06], [3.782, 0.002, 19.609], [4.586, 6.645, 13.86], [8.975, 7.27, 15.924], [2.61, 1.756, 19.741], [5.414, 10.365, 18.009], [6.358, 1.536, 16.374], [1.696, 8.396, 13.678], [6.495, 8.558, 13.608], [3.086, 1.861, 11.989], [8.878, 2.119, 12.857], [10.431, 3.875, 17.93], [8.606, 0.45, 16.045], [0.932, 8.608, 18.229], [1.362, 2.064, 17.769], [4.634, 3.672, 13.16], [6.404, 5.193, 17.51], [3.152, 7.761, 14.982]]}, "structure_after_r2SCAN": {"cell_angstrom": [10.5, 10.5, 29.0], "elements": "Si O O Si Si Si Si O O Si Si O Si O O O O O O Si O O Si O O O O Si O Si O Si O O O O O O Si O O O Si O Si O Si Si O Si O Si Si O O Si O O O O O O O Si O Si O O O O O O O O O Hf Hf Hf O O O Hf O Hf O Hf O Hf Hf Hf O O O Hf O O Hf Hf O O Hf Hf O O O Hf O O Hf O O Hf O O O O O Hf Hf O O Hf O O Hf O O Hf Hf O O O O O O O O O O O Hf O O O O O O O O O O Pa O Pa O O O O O O Lu O Lu Pa Pa O Lu Lu", "tags": "000110000011010101110110011001011111011101001111100011011110010010101010121212222212222122112112112121211122111211212122112212222111211211211122111111111111111111111111", "positions_angstrom": [[0.76, 0.581, 5.803], [4.452, 4.374, 7.969], [8.65, 3.185, 6.692], [7.485, 5.274, 12.191], [0.955, 4.939, 12.617], [4.683, 7.5, 6.503], [5.706, 1.906, 5.896], [0.191, 9.733, 6.51], [2.17, 0.05, 5.151], [8.631, 1.666, 6.103], [5.968, 6.946, 10.344], [4.363, 7.034, 10.203], [9.533, 9.768, 7.653], [6.678, 7.353, 15.697], [4.379, 6.017, 5.89], [0.728, 4.487, 11.078], [1.183, 1.844, 6.729], [8.383, 0.632, 13.746], [8.82, 5.285, 11.276], [6.924, 10.501, 13.367], [5.341, 3.475, 5.631], [5.74, 10.193, 9.255], [9.723, 4.162, 10.466], [3.704, 10.429, 7.406], [3.813, 7.754, 7.859], [2.009, 8.329, 9.647], [3.748, 4.071, 10.553], [9.352, 4.511, 7.296], [2.787, 3.875, 5.992], [3.62, 3.528, 12.062], [4.206, 8.718, 5.512], [6.375, 7.378, 14.072], [10.302, 9.792, 9.092], [7.497, 6.388, 13.383], [0.916, 6.513, 12.753], [4.227, 10.1, 11.388], [7.197, 1.58, 5.353], [6.337, 8.362, 11.019], [3.202, 4.375, 9.055], [6.227, 5.651, 11.26], [8.646, 0.603, 7.346], [9.36, 2.682, 10.921], [1.56, 3.396, 6.94], [2.054, 3.38, 8.485], [3.12, 7.266, 9.206], [7.406, 3.764, 12.81], [0.615, 8.113, 12.943], [3.19, 0.775, 10.925], [0.171, 8.73, 11.491], [7.62, 7.162, 7.651], [9.89, 1.242, 5.11], [4.726, 0.668, 8.436], [5.764, 9.855, 10.851], [9.848, 8.235, 13.959], [8.622, 8.436, 7.648], [0.901, 9.376, 10.207], [6.966, 6.784, 9.079], [3.828, 1.404, 9.56], [5.819, 0.98, 14.113], [9.582, 4.357, 8.892], [0.354, 4.46, 6.661], [7.764, 9.587, 15.937], [4.675, 0.869, 5.176], [4.265, 4.461, 6.345], [1.709, 0.208, 10.68], [3.661, 10.243, 5.781], [2.45, 5.815, 9.025], [8.454, 5.859, 7.067], [10.494, 4.116, 13.651], [5.608, 1.663, 7.513], [6.737, 0.282, 11.754], [6.298, 7.531, 6.764], [10.453, 5.843, 20.187], [6.947, 2.366, 23.796], [5.337, 9.328, 20.149], [5.509, 2.365, 22.27], [4.834, 0.92, 16.068], [10.765, 5.86, 22.266], [6.622, 0.614, 21.983], [9.392, 5.859, 23.734], [4.096, 7.62, 21.79], [10.759, 2.364, 22.267], [8.152, 2.446, 20.027], [5.507, 9.366, 22.275], [4.094, 0.618, 21.787], [8.095, 0.613, 23.368], [9.354, 4.105, 21.782], [9.218, 7.334, 19.595], [8.097, 7.613, 23.368], [8.098, 4.11, 23.366], [5.294, 7.403, 18.005], [10.266, 9.638, 16.491], [4.136, 9.37, 23.748], [3.72, 4.54, 14.891], [7.998, 5.733, 19.385], [9.348, 7.615, 21.783], [9.549, 0.89, 19.685], [6.958, 2.32, 18.407], [1.695, 9.365, 23.795], [3.331, 6.199, 15.88], [2.845, 7.615, 23.372], [4.259, 4.049, 19.602], [6.63, 4.113, 21.974], [0.678, 0.776, 18.444], [4.124, 2.642, 15.428], [1.782, 6.023, 17.208], [1.381, 4.112, 21.975], [6.953, 5.861, 23.795], [9.34, 4.174, 19.527], [4.775, 9.443, 15.823], [3.133, 0.867, 17.381], [2.846, 4.113, 23.369], [10.676, 2.57, 20.063], [7.974, 7.972, 18.036], [1.374, 7.615, 21.982], [10.193, 9.328, 19.959], [1.372, 0.616, 21.981], [4.156, 7.61, 19.624], [2.842, 0.616, 23.372], [9.388, 9.365, 23.738], [2.444, 7.071, 18.832], [9.948, 4.283, 15.821], [4.138, 2.365, 23.744], [4.103, 4.111, 21.786], [6.399, 3.099, 14.557], [6.622, 7.616, 21.984], [1.701, 5.862, 23.795], [10.759, 9.366, 22.268], [5.514, 5.862, 22.271], [8.307, 3.646, 17.758], [8.53, 5.691, 16.168], [2.847, 9.42, 19.575], [9.344, 0.616, 21.781], [4.98, 5.846, 20.187], [8.345, 0.73, 18.137], [6.948, 9.364, 23.798], [8.465, 3.039, 14.986], [2.884, 4.518, 18.254], [1.695, 2.368, 23.796], [5.647, 3.931, 18.21], [6.368, 8.919, 17.165], [10.482, 7.362, 17.96], [4.141, 5.864, 23.74], [9.388, 2.36, 23.74], [0.375, 6.197, 15.67], [2.108, 8.294, 16.514], [10.597, 2.264, 16.299], [5.741, 4.675, 15.491], [5.449, 2.266, 20.088], [1.914, 4.077, 15.903], [2.52, 4.449, 12.962], [4.112, 0.573, 19.531], [4.872, 6.941, 13.753], [9.264, 7.762, 15.925], [2.944, 2.365, 19.551], [5.674, 10.842, 17.944], [6.625, 1.933, 16.318], [1.955, 8.777, 13.501], [6.663, 8.928, 13.606], [3.096, 1.992, 11.998], [9.169, 2.476, 12.938], [10.756, 4.45, 17.849], [8.846, 0.906, 16.025], [1.227, 9.23, 18.057], [1.684, 2.651, 17.654], [4.809, 3.718, 13.128], [6.742, 5.647, 17.38], [3.422, 8.102, 14.812]]}, "run_times": ["melt and quench of 2 cells with the learned potential PET-MAD, 64 runs (168 atoms): 2,762 to 5,632 s each on 4 vCPUs (AMD EPYC, Intel Xeon).", "r²SCAN relaxation, 128 runs (168 atoms): 359 to 2,607 s each on 16 vCPUs (AMD EPYC, Intel Xeon).", "HSE06 single point, 4 runs (168 atoms): 468 to 1,078 s each on 16 vCPUs (AMD EPYC, Intel Xeon)."]}